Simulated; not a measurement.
{"formula": "C17H11BrN2", "space_group": "P-1", "property": "effective masses", "method": {"name": "r²SCAN+rVV10 without spin–orbit coupling or phonons, as the bare bands' conductivity masses, averaged over each edge's carriers at 300 K", "program": "The DFT code and BoltzTraP2 26.3.1"}, "notes": ["A carrier's mass is the harmonic mean over directions.", "The distance to the next band is the least at one k-point, among the states within 0.1 eV of the edge.", "Coordinates of k are in the reciprocal axes of the conventional cell."], "caution": "Some of these results are doubtful; see the notes after them.", "values": {"electron_mass_mₑ": 2.9, "electron_masses_by_direction_mₑ": {"at 23° from [101]": 1.5, "at 10° from [1−1−1]": 4.3, "at 16° from [01−1]": 9.1}, "electron_density_of_states_mass_mₑ": 3.2, "effective_density_of_conduction_states_at_300_K_per_cm3": 1.4e+20, "conduction_bottom_at": "zone-boundary point k = (0, 0, 0.5)", "distance_to_the_next_conduction_band_eV": 0.34, "hole_mass_mₑ": 5.3, "hole_masses_by_direction_mₑ": {"at 15° from [111]": 3.5, "at 10° from [1−10]": 6.2, "at 17° from the normal to the ab plane": 8.0}, "hole_density_of_states_mass_mₑ": 6.0, "effective_density_of_valence_states_at_300_K_per_cm3": 3.7e+20, "valence_top_at": "near k = (−0.14, 0.44, 0.26)", "distance_to_the_next_valence_band_eV": 0.08}, "structure": {"cell": {"a": 8.014, "b": 8.763, "c": 9.49, "alpha": 75.79, "beta": 81.91, "gamma": 76.67}, "sites": [["C", "2i", 0.0599, 0.2659, 0.4458], ["C", "2i", 0.0896, 0.1354, 0.5597], ["C", "2i", 0.1507, 0.2055, 0.9601], ["C", "2i", 0.1754, 0.3239, 0.8322], ["C", "2i", 0.175, 0.2268, 0.0931], ["C", "2i", 0.2203, 0.4623, 0.8405], ["C", "2i", 0.2224, 0.369, 0.1062], ["C", "2i", 0.243, 0.492, 0.9764], ["C", "2i", 0.2471, 0.3945, 0.241], ["C", "2i", 0.2834, 0.6343, 0.9909], ["C", "2i", 0.2937, 0.5344, 0.2539], ["C", "2i", 0.3128, 0.659, 0.1248], ["C", "2i", 0.3202, 0.5594, 0.3907], ["C", "2i", 0.3355, 0.1532, 0.441], ["C", "2i", 0.3609, 0.7998, 0.1406], ["C", "2i", 0.3646, 0.6975, 0.4009], ["C", "2i", 0.387, 0.8182, 0.2742], ["H", "2i", -0.0029, 0.0883, 0.6434], ["H", "2i", 0.0544, 0.6491, 0.589], ["H", "2i", 0.1136, 0.0968, 0.9518], ["H", "2i", 0.1594, 0.3032, 0.7273], ["H", "2i", 0.1569, 0.1356, 0.191], ["H", "2i", 0.2424, 0.552, 0.7427], ["H", "2i", 0.3052, 0.4659, 0.4876], ["H", "2i", 0.3824, 0.7156, 0.5064], ["H", "2i", 0.3798, 0.8921, 0.044], ["H", "2i", 0.4276, 0.9249, 0.2831], ["H", "2i", 0.4708, 0.132, 0.404], ["N", "2i", 0.218, 0.2763, 0.37], ["N", "2i", 0.2617, 0.0661, 0.5558], ["Br", "2i", 0.2901, 0.8041, 0.8221]], "relaxed_in": "r²SCAN+rVV10", "starting_structure": "a measured one from the Crystallography Open Database"}, "ground_state": {"method": "r²SCAN+rVV10", "program": "dft", "energy_above_hull_meV_per_atom": 252, "magnetic_order": "none"}, "notes_on_the_results": {"notes": ["The remaining notes are on the crystal's structure and ground state.", "In our tests on crystals of molecules, so narrow a gap in r²SCAN+rVV10 was typically 25 to 40% narrower than HSE06's, which may itself be too narrow."], "on_the_method": {"known_error": "We have no test on crystals of molecules or on bands as narrow as its holes', whose masses depend strongly on the functional, and whose real carriers often hop as small polarons."}}, "run_times": {"this_property": ["r²SCAN+rVV10 single point with band energies, 6 runs (62 atoms, 18 k-points): from 7 s (bands at 1 k-point) to 88 s (bands at 320 k-points) on 16 vCPUs, summing to 4.1 min.", "BoltzTraP2, band interpolation and Boltzmann transport (62 atoms, 4 bands, 472 irreducible k-points): 5 s on 4 vCPUs (Intel Xeon).", "Together these used 66 vCPU-minutes."]}}